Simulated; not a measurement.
{"formula": "CsAgZnCl4", "space_group": "P2_1/m", "property": "electric field gradients and quadrupole couplings", "method": {"name": "r²SCAN+rVV10", "program": "dft", "known_error": "In our tests on 74 crystals, 83 quadrupole couplings of various elements lay typically 10% from the measured ones, and within 25% four times in five, though small ones can be far off."}, "notes": ["The gradients are for atoms at rest. Vzz is the tensor's principal value of largest size. A coupling is the size of eQVzz/h, for the isotope's tabulated quadrupole moment Q (Stone, IAEA, INDC(NDS)-0833, 2021). A site's number counts its element's sites in the structure's order.", "The remaining notes are on the crystal's structure and ground state.", "r²SCAN+rVV10 puts Cu's and Ag's filled d levels too high, so such a compound's gap is typically 1 to 2 eV too narrow, and can close."], "caution": "Some of these results are doubtful; see the notes after them.", "structure": {"cell": {"a": 5.999, "b": 7.106, "c": 9.524, "beta": 111.19}, "sites": [["Cs", "2e", 0.1739, 0.25, 0.4072], ["Ag", "2e", 0.3518, 0.25, 0.9863], ["Zn", "2e", 0.6709, 0.25, 0.8047], ["Cl", "2e", 0.7953, 0.25, 0.6099], ["Cl", "2e", 0.9577, 0.25, 0.0324], ["Cl", "4f", 0.418, -0.0001, 0.7827]], "relaxed_in": "r²SCAN+rVV10", "starting_structure": "a calculated one from the Alexandria database"}, "values": {"sites": {"Cs": {"Vzz_1e21_V_per_m2": -1.62, "asymmetry": 0.47, "isotope": "133Cs", "quadrupole_coupling_size_MHz": 0.134, "highest_NQR_line_MHz": 0.028}, "Ag": {"Vzz_1e21_V_per_m2": -2.47, "asymmetry": 0.6}, "Zn": {"Vzz_1e21_V_per_m2": 2.14, "asymmetry": 0.91, "isotope": "67Zn", "quadrupole_coupling_size_MHz": 6.31, "highest_NQR_line_MHz": 1.69}, "Cl1": {"Vzz_1e21_V_per_m2": 10.9, "asymmetry": 0.12, "Vzz_axis": "towards a neighbouring Zn", "isotope": "35Cl", "quadrupole_coupling_size_MHz": 21.5, "highest_NQR_line_MHz": 10.8}, "Cl2": {"Vzz_1e21_V_per_m2": -10.1, "asymmetry": 0.96, "Vzz_axis": "along b", "isotope": "35Cl", "quadrupole_coupling_size_MHz": 20.0, "highest_NQR_line_MHz": 11.4}, "Cl3": {"Vzz_1e21_V_per_m2": 6.91, "asymmetry": 0.33, "Vzz_axis": "towards a neighbouring Zn", "isotope": "35Cl", "quadrupole_coupling_size_MHz": 13.6, "highest_NQR_line_MHz": 6.95}}}, "ground_state": {"method": "r²SCAN+rVV10", "program": "dft", "energy_above_hull_meV_per_atom": 19, "magnetic_order": "none"}, "notes_on_the_results": {"notes": ["By Löwdin's projections, Cl1's p orbital along the axis of Vzz holds 1.77 electrons, and the two across it 1.89 each on average; Cl2's p orbital along the axis of Vzz holds 1.96 electrons, and the two across it 1.82 each on average; Cl3's p orbital along the axis of Vzz holds 1.81 electrons, and the two across it 1.89 each on average. These counts move charge from anions to cations, so they compare only between sites with like neighbours, and to about 0.03 electron. In our tests an imbalance of under 0.2 electron followed the gradient poorly.", "Where the asymmetry is near 1, Vzz's sign and axis say little."]}, "run_times": {"this_property": ["r²SCAN+rVV10 single point with electric field gradients (14 atoms, 112 k-points): 10 s on 16 vCPUs (AMD EPYC).", "r²SCAN+rVV10 single point (14 atoms, 112 k-points): 16 s on 16 vCPUs (Intel Xeon).", "Together these used 6.9 vCPU-minutes."]}}